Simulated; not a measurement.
{"formula": "Mn4Ir2GaSi", "space_group": "P-4m2", "property": "relaxed structure and formation energy", "method": {"name": "r²SCAN", "program": "dft", "known_error": "On magnetic metals in our tests, it missed measured formation enthalpies by 0.08 eV per atom and volumes by 2% on average. Its competing phases and elements may have used any of our builds. Put on one zero, their energies agreed within 0.13 meV per atom in nine of ten, but about one magnetic run in fifty ended in another state."}, "notes": ["A learned potential took the relaxation's first steps, and DFT finished it. No distortion of lower symmetry was looked for, except any that an order of spins or orbitals brings, so the crystal may be unstable against one.", "The values with spin–orbit coupling rest on a further run, with no atom moved and the spins started along c. All the others leave it out.", "The hull is built from a list of measured and predicted phases of these elements, in the same method. Most of those were relaxed by a learned potential and then loosely by DFT, which in a few left the potential's cell as it was.", "In our tests the cohesive energies of 22 transition metals missed by 0.4 eV per atom on average, and a compound carries its elements' errors in proportion.", "The states at the Fermi level are averaged over about 0.1 eV.", "A label such as Mn1 counts that element's sites, in the structure's order.", "Our list of phases has no other structure of this formula, so none was compared.", "r²SCAN can give a metal moments that are too large, or that the real one lacks, and can choose the wrong order.", "r²SCAN's large moments on Mn made several metals' volumes over 5% too large in our tests."], "caution": "Some of these results are doubtful; see the notes after them.", "values": {"formation_energy_eV_per_atom": -0.487, "energy_above_hull_meV_per_atom": 4, "cohesive_energy_eV_per_atom": 4.82, "band_gap_eV": 0.0, "states_at_fermi_level_per_eV_per_atom": 0.21, "unenhanced_sommerfeld_coefficient_mJ_per_K2_per_mol_of_atoms": 0.49, "density_g_per_cm3": 10.86, "volume_Å3_per_atom": 13.42, "magnetic_order": "ferrimagnetic", "kind_of_order_is_decided_in_this_method": true, "net_moment_μB_per_formula_unit": 0.95, "formation_energy_with_spin_orbit_eV_per_atom": -0.482, "band_gap_with_spin_orbit_eV": 0.0, "states_at_fermi_level_with_spin_orbit_per_eV_per_atom": 0.22, "dimensions_of_bonding": 3, "is_polar": false, "nearest_neighbours_Å": {"Ir–Si": 2.6, "Mn–Ir": 2.6, "Mn–Mn": 2.63, "Mn–Ga": 2.66}, "neighbours": {"Mn1": "4 Mn at 2.66 Å, 4 Ir at 2.70 Å and 4 Ga at 2.71 Å [cuboctahedron]", "Mn2": "4 Ir at 2.60 Å, 4 Mn at 2.63 Å and 4 Si at 2.71 Å [cuboctahedron]", "Mn3": "4 Mn (2 at 2.63 and 2 at 2.66 Å), 2 Si at 2.63 Å, 2 Ga at 2.66 Å and 4 Ir at 2.72 Å [cuboctahedron]", "Ir": "8 Mn (2 at 2.60, 2 at 2.70 and 4 at 2.72 Å), 2 Si at 2.60 Å and 2 Ga at 2.70 Å [cuboctahedron]", "Ga": "8 Mn (4 at 2.66 and 4 at 2.71 Å) and 4 Ir at 2.70 Å [cuboctahedron]", "Si": "4 Ir at 2.60 Å and 8 Mn (4 at 2.63 and 4 at 2.71 Å) [cuboctahedron]"}, "shortest_distances_of_other_pairs_Å": {"Ir–Ir": 3.84, "Ga–Ga": 3.84, "Si–Si": 3.84}, "lowest_mixture_of_other_formulas": [{"formula": "Mn3Ir", "space_group": "Pm-3m", "share_of_atoms": 0.389, "formation_energy_eV_per_atom": -0.363, "structure_is_by_analogy": true}, {"formula": "MnIrSi", "space_group": "Pnma", "share_of_atoms": 0.375, "formation_energy_eV_per_atom": -0.715, "structure_is_from": "the Materials Project"}, {"formula": "MnGa", "space_group": "P4/mmm", "share_of_atoms": 0.139, "formation_energy_eV_per_atom": -0.236, "structure_is_from": "the Materials Project"}, {"formula": "MnIr2Ga4", "space_group": "R-3m", "share_of_atoms": 0.097, "formation_energy_eV_per_atom": -0.496, "structure_is_by_analogy": true}], "energy_above_that_mixture_meV_per_atom": 4}, "structure": {"cell": {"a": 3.839, "c": 7.284}, "sites": [["Mn", "1a", 0, 0, 0], ["Mn", "1c", 0.5, 0.5, 0.5], ["Mn", "2g", 0, 0.5, 0.2529], ["Ir", "2g", 0, 0.5, 0.7399], ["Ga", "1b", 0.5, 0.5, 0], ["Si", "1d", 0, 0, 0.5]], "relaxed_in": "r²SCAN", "before_relaxation": {"source": "a calculated one from the Open Quantum Materials Database", "space_group": "P-4m2", "cell": {"a": 4.145, "c": 5.91}, "sites": [["Mn", "1a", 0, 0, 0], ["Mn", "1c", 0.5, 0.5, 0.5], ["Mn", "2g", 0, 0.5, 0.2609], ["Ir", "2g", 0, 0.5, 0.7391], ["Ga", "1b", 0.5, 0.5, 0], ["Si", "1d", 0, 0, 0.5]]}}, "notes_on_the_results": {"notes": ["The crystal's relaxation moved far from the starting structure.", "The formation energy is relative to antiferromagnetic δ-Mn (lower in r²SCAN than its usual form), fcc Ir, α-Ga and diamond Si."]}, "run_times": {"relaxation_and_ground_state": ["The learned potential PET-OMat, first guess at the structure, which DFT may not use (8 atoms): 11 s on 4 vCPUs (AMD EPYC).", "r²SCAN single point, 25 runs (spin-polarised): from 11 s (8 atoms, 294 k-points, light settings) to 38 s (8 atoms, 768 k-points) on 4 vCPUs (AMD EPYC), summing to 7.8 min.", "r²SCAN single point, 3 runs (16 atoms, spin-polarised, light settings): from 12 s (128 k-points) to 25 s (147 k-points) on 16 vCPUs (AMD EPYC), summing to 52 s.", "r²SCAN relaxation, 10 runs (spin-polarised): from 12 s (8 atoms, 384 k-points, 4 steps) to 49 s (16 atoms, 243 k-points, 12 steps) on 16 vCPUs (AMD EPYC), summing to 4.0 min.", "r²SCAN single point with band energies (8 atoms, 810 k-points, bands at 205 k-points, spin-polarised): 24 s on 16 vCPUs (AMD EPYC).", "r²SCAN single point with density of states (8 atoms, 216 k-points, 1,728-point k-mesh for the density of states, spin-polarised): 14 s on 16 vCPUs (AMD EPYC).", "r²SCAN+SOC single point with density of states (8 atoms, 216 k-points, 1,728-point k-mesh for the density of states): 29 s on 16 vCPUs (AMD EPYC).", "Together these used 2.1 vCPU-hours."]}}